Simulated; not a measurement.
{"formula": "Ti2CoCu", "space_group": "P4/mmm", "property": "magnetic ground state among collinear orders", "method": {"name": "r²SCAN", "program": "dft", "known_error": "On metals of V to Ni other than oxides and halides in our tests, it told rightly whether a magnet has a net moment or is an antiferromagnet in 82 of 96, made strong magnets' net moments 14% too large on average, and gave moments to 13 of 22 that have no magnetic order. Its competing phases and elements may have used any of our builds. Put on one zero, their energies agreed within 0.13 meV per atom in nine of ten, but about one magnetic run in fifty ended in another state."}, "notes": ["The moments are spins alone, and a site's is that within a sphere whose radius is about 0.4 of its atom's shortest bond.", "The polarisation is averaged over about 0.1 eV.", "Moments that are too large can reverse the polarisation's sign, as they do in iron.", "r²SCAN puts the magnetic metals Cr, Fe and Co too low in energy beside many of their compounds, so one that has been made can seem unstable, most of all where that element is among its competing phases.", "In our tests r²SCAN made most magnetic metals' net moments too large, a few by over half. A weak moment can be several times too large, and even a large one may not be real."], "caution": "Some of these results are doubtful; see the notes after them.", "structure": {"cell": {"a": 3.028, "c": 6.061}, "sites": [["Ti", "2g", 0, 0, 0.2436], ["Co", "1c", 0.5, 0.5, 0], ["Cu", "1d", 0.5, 0.5, 0.5]], "relaxed_in": "r²SCAN", "starting_structure": "a calculated one from the Alexandria database"}, "values": {"magnetic_order": "ferrimagnetic", "kind_of_order_is_decided_in_this_method": true, "net_moment_μB_per_formula_unit": 0.04, "magnetisation_T": 0.008, "site_moments_μB": {"Ti": -0.46, "Co": 1.54, "Cu": -0.09}, "spin_polarisation_at_fermi_level_percent": 34, "list_of_orders": [{"order": "parallel spins on Co", "energy_meV_per_magnetic_atom": 0}, {"order": "spins opposed in none of the Co–Co pairs at 3.02 Å, none at 4.28 Å and half at 6.08 Å", "energy_meV_per_magnetic_atom": 25}, {"order": "spins opposed in none of the Co–Co pairs at 3.02 Å, none at 4.28 Å and all at 6.08 Å", "energy_meV_per_magnetic_atom": 43}, {"order": "spins opposed in half of the Co–Co pairs at 3.02 Å, all at 4.28 Å and all at 6.08 Å", "energy_meV_per_magnetic_atom": 102}, {"order": "spins opposed in all of the Co–Co pairs at 3.02 Å, none at 4.28 Å and all at 6.08 Å", "energy_meV_per_magnetic_atom": 143}]}, "ground_state": {"method": "r²SCAN", "program": "dft", "energy_above_hull_meV_per_atom": 51}, "notes_on_the_results": {"notes": ["By their coarse meshes of k-points, the list's energies can be several meV off.", "The sites' moments are largely cancelled by an opposed spin that is spread over the other atoms and between them.", "This is the lowest state found from ten collinear starts. The list's distances and energies, per Co, are from rougher runs with fewer k-points, on the structure relaxed from parallel spins. With the two compared states relaxed and with the full k-points, the best other state of short period whose large spins aren't parallel (spins opposed in none of the pairs at 3.02 Å, none at 4.28 Å and all at 6.08 Å) lies 37 meV per Co higher. An order that turns over less often, as with two layers up and two down, or unevenly, as with one spin in four, lies closer to parallel spins, at +23 meV per Co with the full k-points, but isn't counted as the best other state. The list leaves out further states, from +122 up."]}}